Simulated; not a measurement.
{"title": "Zn (adatom) + Ga (top layer) → Zn (top layer) + Ga (adatom), on GaSb(110), with its path", "sort": "an adatom's exchange into the top layer", "process": "epitaxy on GaSb from the vapour, or its doping, pretreatment or contamination", "equation": "Zn (adatom) + Ga (top layer) → Zn (top layer) + Ga (adatom)", "surface": "GaSb(110): unreconstructed, and the face of cleavage rather than the usual one of growth. It is clean. Before the step it holds one adatom, in the lowest place that was found outside the top layer. The displaced atom ends wherever the lowest path that was found leaves it, which needn't be its own lowest place.", "series": [{"series": "an adatom's exchange into the top layer, as the dopant changes (its sublattice: cation sites; crystal: GaSb; face: (110); cover: none)", "what_changes": "the dopant", "here": "Zn"}, {"series": "an adatom's exchange into the top layer, as the crystal changes (dopant: Zn; its sublattice: cation sites; face: (110); cover: none)", "what_changes": "the crystal", "here": "GaSb"}], "method": {"slab": "The slab has 5 atomic layers, and was built at the bulk's r²SCAN+rVV10 lattice constants. Its lowest layer is held, as is the underside's ending of H. The top's reconstruction and cover were chosen, and weren't tested against others. For this record DFT relaxed all but the 24 held atoms of the slab's 73 (Ga₃₀ZnSb₃₀H₁₂), in a periodic cell of 12.95 by 12.21 Å at 90° (1.58 nm²) that is 22.5 Å high.", "dft": "Plane-wave PAW DFT in our DFT code, with a cutoff of 510 eV (around which the plane waves fade out), a 2×2 mesh of k-points shifted from Γ by 0.5 and 0.5 of a step, Gaussian smearing of 0.02 eV and a dipole correction. Structures were converged on r²SCAN+rVV10's own forces, to 0.03 eV/Å unless a doubt says otherwise, by our optimiser, in which a learned potential only chooses the next point. Each energy is then a single point with a search for lower electronic states, magnetic ones included. The values in HSE06-D3(BJ), rev-vdW-DF2 and RPBE are such single points on r²SCAN+rVV10's structures, and not those methods' own minima or saddles. RPBE has no dispersion term, so can put a state that dispersion binds, as it does a large adsorbed molecule, far too high.", "search": "Paths were searched with the potential PET-MAD (PET-MAD-S 1.6, learned from r²SCAN without spin), with D3(BJ) added. It relaxed 30 chains of images to 5 given ends, and found 30 paths, repeats included. 3 of the lowest paths were then tried in DFT. The record gives one that runs downhill from the gas if there is one, and otherwise the lowest, preferring those without side reactions. Each saddle has a negative curvature in DFT, and was followed down on both sides. A lower path, or another reaction altogether, may exist.", "zero_point_terms": "They are harmonic, from the vibrations of 6 atoms at and around the reacting bonds, with all the others held. Each is for r²SCAN+rVV10's own states, and needn't suit a method whose value is between others.", "warnings": "The optimiser's points go through the program's interface for dynamics, which can warn of a trajectory's energy whenever the search jumps to an unrelated structure. A real change of electronic state at a given structure shows against its single point, and is then listed as a doubt."}, "known_errors": ["This sort of step hasn't been checked against measurements. Where 17 of our saddles' energies from the gas were set against experiments, mostly for small molecules on silicon and metals, r²SCAN+rVV10 was off by 0.38 eV on average (70% of their mean size), and too low in 16. On the same structures the error was 0.30 eV (55%) in rev-vdW-DF2, 0.28 eV (51%) in RPBE.", "In 94 random steps of this kind, a second search with two to four times the tries found a path more than 0.1 eV lower, or one with no barrier, in 6, where barriers averaged 1.0 eV. Six slower ones hadn't ended, and neither search can find a mechanism that wasn't among its routes.", "On our structures, mostly of non-metals, VASP's single points repeated 133 of r²SCAN+rVV10's barriers to 0.008 eV on average (1% of their mean size), and 159 reaction energies to 0.012 eV (1%). A finer k-mesh moved such values by under 0.01 eV on average (under 1%), and by 0.17 eV at most.", "Energies are electronic ones, extrapolated to no smearing, with no zero-point, thermal or entropy terms and no spin–orbit coupling. They hold for this slab and coverage, and the slab's size wasn't varied for this case."], "reacting_bonds": {"site_and_mechanism": "the Zn adatom takes a top Ga atom's place, and pushes it out onto the surface"}, "outcome": "Three saddles were found on the path.", "values": [{"quantity": "barrier", "definition": "The energy of saddle 2 less that of the surface before the step. It's the path's largest rise from a minimum to a later saddle.", "eV": {"r²SCAN+rVV10": 0.89, "HSE06-D3(BJ)": 0.94, "rev-vdW-DF2": 0.8, "RPBE": 0.83}, "agreement": "The slab's 3 methods with dispersion span 0.14 eV, or 16% of r²SCAN+rVV10's value.", "zero_point_term_to_add_eV": {"r²SCAN+rVV10": -0.01}}, {"quantity": "reverse barrier", "definition": "The energy of saddle 2 less that of the path's end. It's the largest such rise on the way back from the path's end.", "eV": {"r²SCAN+rVV10": 0.72, "HSE06-D3(BJ)": 0.82, "rev-vdW-DF2": 0.68, "RPBE": 0.64}, "agreement": "The slab's 3 methods with dispersion span 0.14 eV, or 19% of r²SCAN+rVV10's value.", "zero_point_term_to_add_eV": {"r²SCAN+rVV10": -0.01}}, {"quantity": "reaction energy", "definition": "The energy of the path's end less that of the surface before the step. It's negative where the step releases energy. The product is the minimum in which this path ends, and may not be the lowest.", "eV": {"r²SCAN+rVV10": 0.17, "HSE06-D3(BJ)": 0.11, "rev-vdW-DF2": 0.11, "RPBE": 0.19}, "agreement": "The slab's 3 methods with dispersion agree on the sign, and span 0.06 eV, or 35% of r²SCAN+rVV10's value. RPBE, without dispersion, has the same sign as r²SCAN+rVV10.", "zero_point_term_to_add_eV": {"r²SCAN+rVV10": -0.01}}, {"quantity": "reaction energy to the lowest product found", "definition": "The same equation's energy, to the lowest product found, which DFT relaxed from a like state that this or another case had reached on the same face. This case's series take this value. In it Ga8 is bonded to Ga3, Sb5, Sb6 and Sb15; Zn73 is bonded to Sb4, Sb20 and Sb5.", "eV": {"r²SCAN+rVV10": -0.2, "HSE06-D3(BJ)": -0.2, "rev-vdW-DF2": -0.18, "RPBE": -0.17}, "agreement": "The slab's 3 methods with dispersion agree on the sign, and span 0.02 eV, or 10% of r²SCAN+rVV10's value. RPBE, without dispersion, has the same sign as r²SCAN+rVV10."}], "rate_constants": {"about": "log₁₀ of rates in s⁻¹ over one saddle at one site, by harmonic transition-state theory. Each takes its method's energies, and r²SCAN+rVV10's quantum vibrations of the atoms that the zero-point terms cover, with those under 50 cm⁻¹ raised to that. The spread is that of the methods with dispersion. It isn't the whole error, since tunnelling, other paths, anharmonic motion and the other atoms' entropy are left out. None is given where a barrier is too low for the theory, or from a molecule that the method binds by under 3kT. They haven't been checked against measurements, and aren't rates of growth or etching.", "tables": [{"of": "From the surface before the step over saddle 2.", "rates": [{"celsius": 400, "log10_per_second": {"r²SCAN+rVV10": 6.1, "HSE06-D3(BJ)": 5.8, "rev-vdW-DF2": 6.9, "RPBE": 6.6}, "spread_in_decades": 1.1}, {"celsius": 550, "log10_per_second": {"r²SCAN+rVV10": 7.4, "HSE06-D3(BJ)": 7.1, "rev-vdW-DF2": 7.9, "RPBE": 7.7}, "spread_in_decades": 0.8}, {"celsius": 700, "log10_per_second": {"r²SCAN+rVV10": 8.2, "HSE06-D3(BJ)": 8.0, "rev-vdW-DF2": 8.7, "RPBE": 8.5}, "spread_in_decades": 0.7}]}, {"of": "Backwards from the path's end over saddle 2.", "rates": [{"celsius": 400, "log10_per_second": {"r²SCAN+rVV10": 7.0, "HSE06-D3(BJ)": 6.2, "rev-vdW-DF2": 7.3, "RPBE": 7.6}, "spread_in_decades": 1.1}, {"celsius": 550, "log10_per_second": {"r²SCAN+rVV10": 8.0, "HSE06-D3(BJ)": 7.3, "rev-vdW-DF2": 8.2, "RPBE": 8.5}, "spread_in_decades": 0.9}, {"celsius": 700, "log10_per_second": {"r²SCAN+rVV10": 8.7, "HSE06-D3(BJ)": 8.1, "rev-vdW-DF2": 8.8, "RPBE": 9.1}, "spread_in_decades": 0.7}]}]}, "notes": ["HSE06-D3(BJ)'s values are less sure, since the program warned of saddle 3 (dispersion reference change)."], "states": {"about": "All of these are r²SCAN+rVV10's, unless a key names another method. An atom's number is its place in the cell, and a bonded neighbour is any atom within about 1.3 times the sum of the covalent radii, which at a saddle can be a mere contact. Energies count from the surface before the step, with any arriving gas far away. An imaginary wavenumber is from DFT's curvature along a direction that the optimiser's model gave, so its size is a lower limit. A slab's gap and edges are those of the whole thin slab at its k-points, surface states and underside included, so they aren't the material's own. Those points omit Γ, so they can overstate even the slab's gap, and serve only to compare states. The dipole is the whole cell's, and is positive where its positive end is on top.", "in_order": [{"state": "the surface before the step", "is": "a minimum", "energy_eV": 0.0, "bonded_neighbours_Å": {"Zn73": "Ga8 2.45, Sb11 2.79", "Ga8": "Zn73 2.45, Sb20 2.66, Sb5 2.67, Sb4 2.68"}, "bader_charges_e": {"Zn73": 0.18, "Ga8": 0.25}, "gap_eV": {"r²SCAN+rVV10": 1.29, "HSE06-D3(BJ)": 1.61}, "band_edges_from_the_vacuum_eV": {"r²SCAN+rVV10": {"highest_filled": -4.95, "lowest_empty": -3.66}, "HSE06-D3(BJ)": {"highest_filled": -5.06, "lowest_empty": -3.44}}, "dipole_e_Å": 0.11}, {"state": "the path's start", "is": "a minimum", "energy_eV": 0.0}, {"state": "saddle 1", "is": "a saddle", "energy_eV": 0.01, "imaginary_wavenumber_per_cm": 16, "bonded_neighbours_Å": {"Zn73": "Ga8 2.48, Sb11 3.02, Sb10 3.04", "Ga8": "Zn73 2.48, Sb20 2.65, Sb4 2.67, Sb5 2.67"}, "bader_charges_e": {"Zn73": 0.2, "Ga8": 0.25}, "gap_eV": {"r²SCAN+rVV10": 1.23, "HSE06-D3(BJ)": 1.53}, "dipole_e_Å": 0.11, "other_bonds_since_the_reactants": "Sb10–Zn73 formed"}, {"state": "intermediate 1", "is": "a minimum", "energy_eV": 0.0, "other_bonds_since_the_reactants": "Sb10–Zn73 formed, and Sb11–Zn73 parted"}, {"state": "saddle 2", "is": "a saddle", "energy_eV": 0.89, "imaginary_wavenumber_per_cm": 26, "bonded_neighbours_Å": {"Zn73": "Ga8 2.47, Sb4 2.59, Sb20 2.64", "Ga8": "Zn73 2.47, Sb5 2.75, Sb20 3.08"}, "bader_charges_e": {"Zn73": 0.28, "Ga8": 0.22}, "gap_eV": {"r²SCAN+rVV10": 1.15, "HSE06-D3(BJ)": 1.45}, "dipole_e_Å": 0.02, "other_bonds_since_the_reactants": "Sb4–Zn73 and Sb20–Zn73 formed, and Sb4–Ga8 and Sb11–Zn73 parted"}, {"state": "intermediate 2", "is": "a minimum", "energy_eV": 0.17, "other_bonds_since_the_reactants": "Sb4–Zn73, Sb5–Zn73, Ga8–Sb11 and Sb20–Zn73 formed, and Sb4–Ga8, Sb5–Ga8 and Sb11–Zn73 parted"}, {"state": "saddle 3", "is": "a saddle", "energy_eV": 0.22, "imaginary_wavenumber_per_cm": 38, "bonded_neighbours_Å": {"Zn73": "Sb4 2.57, Sb5 2.66, Sb20 2.66", "Ga8": "Sb20 3.09, Sb11 3.16, Sb5 3.23"}, "bader_charges_e": {"Zn73": 0.24, "Ga8": 0.35}, "gap_eV": {"r²SCAN+rVV10": 1.09, "HSE06-D3(BJ)": 1.42}, "dipole_e_Å": 0.07, "other_bonds_since_the_reactants": "Sb4–Zn73, Sb5–Zn73, Ga8–Sb11 and Sb20–Zn73 formed, and Sb4–Ga8, Sb5–Ga8 and Sb11–Zn73 parted"}, {"state": "the path's end", "is": "a minimum", "energy_eV": 0.17, "bonded_neighbours_Å": {"Zn73": "Sb4 2.58, Sb20 2.65, Sb5 2.65", "Ga8": "Sb5 3.14, Sb20 3.14, Sb11 3.21, Sb21 3.24"}, "bader_charges_e": {"Zn73": 0.26, "Ga8": 0.3}, "gap_eV": {"r²SCAN+rVV10": 1.11, "HSE06-D3(BJ)": 1.44}, "dipole_e_Å": 0.03, "other_bonds_since_the_reactants": "Sb4–Zn73, Sb5–Zn73, Ga8–Sb11, Ga8–Sb21 and Sb20–Zn73 formed, and Sb4–Ga8 and Sb11–Zn73 parted"}]}, "structures": {"about": "Positions in Å of the reacting groups and the atoms that hold them, with the vacuum along +z. The slab is periodic in its plane, so two bonded atoms may be printed a cell apart. The minima and saddles are r²SCAN+rVV10's.", "the path's start": "Sb4 2.24 4.41 16.37; Sb5 6.46 4.33 16.32; Ga8 4.37 5.97 15.97; Sb10 2.17 10.32 16.26; Sb11 6.38 10.41 16.16; Sb20 4.30 7.47 13.77; Sb21 8.62 7.56 13.86; Zn73 5.01 8.12 16.95", "saddle 1": "Sb4 2.21 4.39 16.35; Sb5 6.43 4.39 16.34; Ga8 4.32 5.98 15.94; Sb10 2.25 10.34 16.22; Sb11 6.38 10.35 16.22; Sb20 4.32 7.46 13.74; Sb21 8.62 7.56 13.86; Zn73 4.33 8.25 16.94", "saddle 2": "Sb4 2.14 4.37 16.36; Sb5 6.43 4.33 16.34; Ga8 4.89 6.58 16.67; Sb10 2.18 10.24 16.19; Sb11 6.48 10.33 16.30; Sb20 4.41 7.51 13.77; Sb21 8.64 7.54 13.87; Zn73 2.66 6.80 15.62", "saddle 3": "Sb4 2.09 4.21 16.33; Sb5 6.46 4.23 16.29; Ga8 5.86 7.39 16.57; Sb10 2.16 10.38 16.29; Sb11 6.48 10.47 16.20; Sb20 4.31 7.53 13.90; Sb21 8.60 7.57 13.89; Zn73 4.21 5.43 15.52", "the path's end": "Sb4 2.15 4.22 16.32; Sb5 6.49 4.16 16.28; Ga8 6.42 7.30 16.27; Sb10 2.15 10.40 16.31; Sb11 6.46 10.50 16.23; Sb20 4.34 7.54 13.93; Sb21 8.60 7.56 13.89; Zn73 4.28 5.46 15.57"}, "run_times": ["relaxations with the learned potential PET-MAD and D3(BJ), 6 runs (73 atoms): 20 to 75 s each on 8 vCPUs (AMD EPYC).", "r²SCAN+rVV10 relaxation in our DFT code, with the learned potential PET-MAD choosing the steps, 8 runs (73 atoms): 47 to 190 s each on 16 vCPUs (AMD EPYC, Intel Xeon).", "r²SCAN+rVV10 single point in our DFT code, with a search for lower electronic states, 26 runs (73 atoms): 92 to 323 s each on 16 vCPUs (AMD EPYC, AMD EPYC 9755, Intel Xeon).", "search for the step's paths with the learned potential PET-MAD and D3(BJ), 2 runs (73 atoms): 1,488 to 4,994 s each on 16 vCPUs (AMD EPYC).", "r²SCAN+rVV10 search for saddles and their ends in our DFT code, with the learned potential PET-MAD choosing the steps, 2 runs (73 atoms): 2,717 to 4,748 s each on 16 vCPUs (AMD EPYC).", "rev-vdW-DF2 single point in our DFT code, with a search for lower electronic states, 4 runs (73 atoms): 101 to 155 s each on 16 vCPUs (AMD EPYC).", "RPBE single point in our DFT code, with a search for lower electronic states, 4 runs (73 atoms): 91 to 113 s each on 16 vCPUs (AMD EPYC).", "HSE06-D3(BJ) single point in our DFT code, with a search for lower electronic states, 3 runs (73 atoms): 26 s each on one H100.", "HSE06-D3(BJ) single point in our DFT code, with a search for lower electronic states (73 atoms): 23 s on one H200.", "rev-vdW-DF2 single points on 4 structures in our DFT code, with a search for lower electronic states (73 atoms): 502 s on 16 vCPUs (AMD EPYC).", "RPBE single points on 4 structures in our DFT code, with a search for lower electronic states (73 atoms): 403 s on 16 vCPUs (AMD EPYC).", "HSE06-D3(BJ) single points on 4 structures in our DFT code, with a search for lower electronic states (73 atoms): 83 s on one H200.", "r²SCAN+rVV10 force constants by finite differences in our DFT code, 12 runs (73 atoms): 466 to 1,688 s each on 16 vCPUs (AMD EPYC, Intel Xeon).", "rev-vdW-DF2 single points on 6 structures in our DFT code, with a search for lower electronic states (73 atoms): 1,946 s on 16 vCPUs (Intel Xeon).", "RPBE single points on 6 structures in our DFT code, with a search for lower electronic states (73 atoms): 502 s on 16 vCPUs (AMD EPYC).", "HSE06-D3(BJ) single points on 6 structures in our DFT code, with a search for lower electronic states (73 atoms): 146 s on one H100."]}